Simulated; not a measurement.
{"film": "amorphous In–Ga oxide (In:Ga = 2:1)", "defect": "one added H", "method": "Plane-wave PAW DFT in VASP 6.6.1, with the potentials In_d, Ga_d_GW, Zn, O and H, at 450 eV, in a periodic amorphous cell of about 72 metal atoms, made self-consistent at the one k-point (¼, ¼, ¼). Each run begins with a rough one in PBEsol, which in a charged cell gives a BRMIX warning, as it starts from neutral atoms. Every run is a single point at a structure that r²SCAN relaxed in our DFT code, in a cell that a learned potential had quenched. A defect's structure is a minimum from a search about one site. It needn't be the lowest there, nor its charge the stable one. The cell has one defect for about 100 O, and a uniform background cancels any charge. Its O are matched to the perfect film's by the least movement, which also names any vacant site, and a distance from the defect is from the nearest of that site and its H. r²SCAN and LAK are meta-GGAs, and HSE06 is a screened hybrid. A shift is a core electron's binding energy, as XPS sees it, less its element's mean in the perfect cell. An initial-state shift has no hole, and is that of the depth of r²SCAN's 1s level, for the metals too. A shift with the hole comes from the cost in total energy of taking an electron from one atom's O 1s, In 3d, Ga 2p or Zn 2p shell and out of the cell, while the valence electrons relax, without spin, and the atoms and the other core electrons are held. That cost less the 1s level's depth is set against its mean over eight O, or two atoms of that metal, drawn at random from the perfect cell, and the difference is added to the initial-state shift. A defect's cell is aligned with the perfect one on the levels of the half of the atoms that lie furthest from the defect. The atoms described are any hydroxyl's O, the nearest metal to any H on metal and, where electrons are trapped, the nearby metal or pair of metals whose spheres gain most s electrons in r²SCAN. Beside an H, those must also match the metals that hold the electrons in our DFT code. If that leaves no O or no metal, the most changed one is added, which is that within 4 Å whose 1s level the defect moves most, up or down. In, Ga and Zn count as bonded to O within 2.65, 2.35 and 2.5 Å, and to H within 2.45, 2.2 and 2.25, and H to O within 1.3.", "film's_making": "The film is modelled by 8 cubic, periodic and stoichiometric cells of 180 atoms, with no surface and no hydrogen of their own. A learned potential cooled each from a melt, at 10 K/ps from 1,900 to 700 K, at no pressure. r²SCAN relaxed the cells to zero pressure, though a cube keeps a shear stress of about 1 GPa, and aged them: it put a vacancy (neutral, and +2) or a proton at each O, or a hydride beside each metal atom, relaxed, undid that and relaxed again, and kept any form that was over 0.04 eV lower with no O–O or metal–metal bond. A wider search can still find lower ones. A sputtered or ALD film isn't made so, and its structure may differ.", "known_errors": "An initial-state shift can have the wrong sign beside a defect: in our first 450 or so defects, r²SCAN's hole added 0.4 to 1.0 eV at a hydroxyl, and took 0.3 to 1.0 eV from a metal with trapped electrons, 0.2 ± 0.1 from a hydride's metal and 0.1 ± 0.2 from an O beside a vacancy. Beside a charged defect that was alone, with no free carriers, the shifts would be roughly 0.2 eV higher for each positive charge and lower for each negative one, which can be 100% of them, and that isn't added. The few drawn atoms leave the zero of the shifts with a hole unsure by about 0.04 eV, or 8% of a shift of 0.5 eV. In five defects' cells, a cutoff of 600 eV or four k-points moved r²SCAN's shifts by at most 0.01 eV, or 2% of their mean size. Between gases, such shifts were within about 5% of those of PySCF with all electrons, though each metal had only two or three gases. No larger cell was tried, and no second code has repeated a film.", "lab_check": "Against hydroxyls' measured O 1s shifts in eight crystalline hydroxides and oxyhydroxides, r²SCAN's were 14% (0.16 eV) off on average, mostly too small, which passes our bar of 25%. LAK's and HSE06's were 12% off. In amorphous InGaZnO₄, ZnGa₂O₄ and ZnAl₂O₄, seven separations of O 1s from a metal's line, less the same in that metal's own oxide, were 92% (0.23 eV) off in r²SCAN, which misses that bar, though the sources themselves scatter by 0.1 to 0.3 eV. The shifts of metal–metal bonds in GaSe and InSe had the right sign and were 33% too small, but are too few for a test. No shift at a vacancy or a hydride was checked.", "series": "XPS shifts: added H atoms in amorphous In–Ga oxide (In:Ga = 2:1)", "cell": {"name": "cell 8, site 142", "atoms_with_no_defect": "In48 Ga24 O108", "side_Å": 13.11, "film's_density_g/cm³": 6.44}, "charge": "−1", "hydrogen_is": "a hydroxyl", "atoms_within_4_Å_of_the_defect_or_described_below,_by_their_numbers_in_this_cell,_xyz_in_Å": "H 180: 0.00 0.00 0.00; O 93: -0.45 0.53 -0.70; O 82: -0.52 -1.39 1.04; O 106: 0.52 1.40 1.82; In 22: -2.31 -0.69 0.12; O 142: 1.91 -0.51 -1.49; In 20: -0.08 -1.00 -2.28; In 23: 0.67 2.44 -0.11; In 3: -0.42 -0.18 2.85; O 80: -2.33 0.66 1.80; Ga 71: 0.10 -3.10 0.71; O 74: -2.14 -1.55 -1.82; O 125: -1.40 3.00 0.08; Ga 67: 2.79 -1.74 -0.44; O 138: -0.14 -3.12 -1.39; O 103: 2.95 -1.25 1.33; In 6: 2.59 0.83 2.22; O 145: 2.87 2.05 0.43; Ga 55: -2.47 2.48 1.47; In 39: 2.36 1.31 -2.73; O 92: 1.89 -3.40 -0.13; O 114: 1.68 -0.58 3.55; O 108: 1.62 3.16 -1.83; In 1: -0.79 1.77 -3.59", "about_this_form": ["In r²SCAN this form's highest filled level lies over the conduction edge or within 0.3 eV of it, so in a larger cell the band may take its electrons.", "Its H is bonded as at charge +1, and metals nearby trap the two further electrons. Except in Ga-rich films with no In, such forms nearly always lie over their site's form at +1 in HSE06, even with the Fermi level at the conduction edge.", "The film doesn't go back once this defect is undone, so its changes include a lasting rearrangement."], "atoms": [{"line": "O 1s of atom 93", "is": "a hydroxyl's O", "neighbours_(and_how_many_O_each_metal_has)": "In at 2.24 Å (5 O), In at 2.29 Å (6 O), In at 2.37 Å (6 O); H at 0.982 Å", "from_the_defect_Å": 0.98, "in_the_perfect_film": "In at 2.06 Å (5 O), In at 2.15 Å (6 O), In at 2.28 Å (6 O), In at 2.42 Å (6 O)", "moved_from_there_Å": 1.6, "initial-state_shift_in_r²SCAN_eV": 0.29, "of_which_the_change_from_the_perfect_film_eV": 0.08, "shift_with_the_hole_eV": {"r²SCAN": 0.59, "LAK": 0.67, "HSE06": 0.55}}, {"line": "In 3d of atom 1", "is": "a metal with a share of the trapped electrons", "neighbours": "O at 2.13, 2.17, 2.24 and 2.40 Å; nearest metal Ga at 2.99 Å", "from_the_defect_Å": 4.08, "in_the_perfect_film": "O at 2.06, 2.07, 2.10, 2.14 and 2.25 Å; nearest metal Ga at 2.89 Å", "moved_from_there_Å": 0.25, "s_electrons_gained_in_r²SCAN": 0.16, "initial-state_shift_in_r²SCAN_eV": 0.0, "of_which_the_change_from_the_perfect_film_eV": 0.13, "shift_with_the_hole_eV": {"r²SCAN": -0.85, "LAK": -0.89, "HSE06": -0.99}}], "other_atoms_within_4_Å": {"columns": "the atom (and its neighbours), its distance from the defect in Å, its initial-state shift in r²SCAN, and the change in that from the perfect film, in eV", "rows": ["O 82 (In2Ga, was In3Ga) 1.81 -0.09 -0.39", "O 106 (In4) 2.36 -0.04 -0.09", "In 22 (6 O, was 5 O) 2.42 -0.35 -0.25", "O 142 (In2Ga) 2.48 -0.14 0.27", "In 20 (5 O, was 6 O) 2.50 0.40 0.29", "In 23 (6 O) 2.54 0.07 -0.14", "In 3 (6 O) 2.89 0.39 -0.18", "O 80 (In3Ga) 3.02 0.35 -0.07", "Ga 71 (5 O) 3.19 -0.15 0.00", "O 74 (In4) 3.21 -0.03 -0.08", "O 125 (InGa2) 3.32 0.12 -0.24", "Ga 67 (4 O) 3.32 0.22 0.25", "O 138 (In2Ga2) 3.42 0.33 -0.05", "O 103 (InGa2, was In2Ga2) 3.47 0.08 0.10", "In 6 (6 O) 3.51 0.06 0.21", "O 145 (In3Ga) 3.55 0.02 0.00", "Ga 55 (4 O) 3.80 -0.11 -0.09", "In 39 (5 O, was 6 O) 3.84 0.25 0.18", "O 92 (InGa3, was InGa2) 3.89 0.42 0.15", "O 114 (In2Ga2) 3.97 0.70 0.33", "O 108 (In3) 4.00 -0.36 0.34"]}, "initial-state_shifts_in_r²SCAN_of_the_cell's_107_O_other_than_a_hydroxyl's": {"mean_change_from_the_perfect_film_of_the_12_within_4_Å_eV": 0.02, "greatest_eV": {"here": 0.76, "at_the_same_sites_in_the_perfect_film": 0.8}, "number_over_+0.8_eV": {"here": 0, "at_the_same_sites_in_the_perfect_film": 1}}, "rough_addition_to_the_shifts_beside_the_defect_if_it_were_alone,_with_no_background_or_free_carriers,_as_a_point_charge_in_the_film's_calculated_static_permittivity_eV": -0.17, "mean_seconds_for_one_hole_on_16_vCPUs,_with_the_last_two_starting_from_r²SCAN's_orbitals": {"the start in PBEsol": 240, "r²SCAN": 376, "LAK": 578, "HSE06": 2313}, "run_times": ["r²SCAN ground state, with core levels and field gradients, in VASP, 2 runs (180 to 181 atoms): 628 to 670 s each on 16 vCPUs (Intel Xeon).", "single points with a core hole in r²SCAN, then LAK, then HSE06, in VASP, 2 runs (181 atoms): 3,297 to 3,720 s each on 16 vCPUs (AMD EPYC, Intel Xeon).", "LAK ground state, with core levels and field gradients, in VASP (181 atoms): 951 s on 16 vCPUs (AMD EPYC).", "HSE06 ground state, with core levels and field gradients, in VASP (181 atoms): 2,790 s on 16 vCPUs (AMD EPYC)."]}